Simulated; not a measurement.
{"formula": "C6H8Cl2N2O2Zn", "space_group": "Pc", "property": "spin–orbit splittings at the band edges", "method": {"name": "r²SCAN with spin–orbit coupling", "program": "dft", "known_error": "In our tests on 11 semiconductors with no atom heavier than tellurium, r²SCAN's split-off energies were typically 5% under the measured ones (in Carrier and Wei, arXiv:cond-mat/0403409), while its gaps are usually too narrow, and its spin splittings have had only one test against measurement (Sakano et al., arXiv:1205.3005)."}, "notes": ["The bands, and so the gap, were made self-consistent with spin–orbit coupling, with no atom moved.", "Coordinates of k are in the reciprocal axes of the conventional cell.", "The remaining notes are on the crystal's structure and ground state.", "The gap in r²SCAN+rVV10 is typically 20 to 30% too narrow, by our tests."], "structure": {"cell": {"a": 4.815, "b": 10.34, "c": 9.874, "beta": 102.95}, "sites": [["N", "2a", 0, 0.2068, 0], ["N", "2a", 0.1924, 0.2624, 0.8311], ["H", "2a", 0.1302, 0.0075, 1.0164], ["H", "2a", 0.1844, 0.2917, 0.6216], ["H", "2a", 0.1778, 0.4347, 0.7218], ["H", "2a", 0.375, 0.0794, 0.7973], ["H", "2a", 0.4985, 0.3455, 0.7381], ["H", "2a", 0.7279, 0.3019, 0.1034], ["H", "2a", 0.7382, 0.1319, 0.1221], ["H", "2a", 0.9632, 0.4026, 0.925], ["Zn", "2a", 0.6305, 0.2623, 0.4254], ["C", "2a", 0.0408, 0.3053, 0.9188], ["C", "2a", 0.0863, 0.231, 0.255], ["C", "2a", 0.1339, 0.0986, 0.9641], ["C", "2a", 0.2541, 0.1336, 0.8575], ["C", "2a", 0.2682, 0.3386, 0.7208], ["C", "2a", 0.8682, 0.2177, 0.118], ["O", "2a", 0.3463, 0.2253, 0.2516], ["O", "2a", 0.9984, 0.2466, 0.3641], ["Cl", "2a", 0.5908, 0.4657, 0.4918], ["Cl", "2a", 0.6743, 0.1135, 0.591]], "relaxed_in": "r²SCAN+rVV10", "starting_structure": "a measured one from the Crystallography Open Database"}, "values": {"r²SCAN_gap_without_the_coupling_eV": 4.87, "r²SCAN_gap_with_the_coupling_eV": 4.87, "valence_top_at": "near k = (0.42, 0, −0.58)", "conduction_bottom_at": "zone-boundary point k = (0.5, 0, 0)", "valence_spin_splitting_meV": 9, "conduction_spin_splitting_meV": 0, "conduction_spin_splitting_coefficient_α_eV_Å": "under 0.05"}, "ground_state": {"method": "r²SCAN+rVV10", "program": "dft", "energy_above_hull_meV_per_atom": 198, "magnetic_order": "none"}, "notes_on_the_results": {"notes": ["Without the coupling, neither edge is a threefold level that lies clear of the other bands, so no split-off energy is given.", "Spins at the valence edge: the band's two branches lie 8.7 meV apart. The edge lies 0.135 Å⁻¹ from the zone-boundary point k = (0.5, 0, −0.5), where time reversal makes them meet, and 6.7 meV higher than the band there. The mean of the two branches is higher at the edge too, and without the coupling the edge already lies 0.12 Å⁻¹ from that point. So it has been moved by something besides the splitting, and no linear coefficient describes it. Close to that point the band's branches part by 2αk, with α of 0.11 eV Å roughly along [2 0 1] and next to nothing across it, which doesn't count as the edge's.", "Spins at the conduction edge: the band's two branches lie within 1 meV of each other. Near the zone-boundary point k = (0.5, 0, 0) they have no splitting that is linear in k, or one with a coefficient under 0.05 eV Å.", "The remaining notes are on the crystal's structure and ground state.", "Its volume ends 5% smaller than in the measured structure from which it began. The calculation leaves out thermal and zero-point expansion."]}, "run_times": {"this_property": ["r²SCAN single point (42 atoms, 24 k-points): 25 s on 4 vCPUs (AMD EPYC).", "r²SCAN single point (42 atoms, 84 k-points): 22 s on 16 vCPUs (AMD EPYC).", "r²SCAN single point with band energies, 3 runs (42 atoms, 24 k-points): from 11 s (bands at 11 k-points) to 36 s (bands at 73 k-points) on 16 vCPUs (AMD EPYC), summing to 64 s.", "r²SCAN+SOC single point with band energies (42 atoms, 24 k-points, with a search for the band edges over many further k-points): 2.0 min on 16 vCPUs (AMD EPYC).", "Together these used 57 vCPU-minutes."]}}